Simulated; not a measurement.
{"formula": "NiInGaF6", "space_group": "P312", "property": "surface energy and band edges", "of": {"face": "(1 1 -2 0)", "termination": "F, with F at 0.12 Å and F at 0.37 Å beneath it as cut"}, "method": {"name": "r²SCAN+U (U = 2.4 eV on Ni) on a slab, with HSE06 for the band edges that are marked so", "program": "dft", "known_error": "Magnets with a gap are untested, and on ten faces of other crystals ionisation energies were on average 0.8 eV too low in r²SCAN and 0.4 eV off in HSE06, and up to 1.7 and 1.1 too low. No slab in those tests had a U."}, "notes": ["The slab was started in the crystal's magnetic order, and no other was tried at the face.", "The band edges are the crystal's own, and leave out the face's states in the gap.", "The moments are sizes, for each element's outermost atoms, however deep those lie. Each is within a sphere whose radius is about 0.4 of its atom's shortest bond, so a change in that bond at the face changes the value by that alone.", "The cut breaks 3.7 Ga–F (1.90 Å), 3.7 In–F (2.75 Å) and 3.7 Ni–F (2.01 Å) bonds per nm², for the two new faces together.", "With a U, the d or f electrons at a face may have several states, and no other was sought.", "The slab is bare and stoichiometric. A learned potential (PET-OMat) chose its cut and starting positions, from which r²SCAN+U relaxed it, with its middle held. A reconstruction may have been missed.", "The remaining notes are on the crystal's structure and ground state.", "In our tests on five chlorides and bromides, the gap in r²SCAN with a U was up to 1.5 eV too narrow. We have tested no fluoride, whose gap may be several eV too narrow.", "r²SCAN+U can choose the wrong magnetic order, or give one to a crystal that really has none."], "caution": "The crystal's structure or ground state is in some doubt; see the notes after the results.", "values": {"surface_energy_J_per_m2": 0.48, "ionisation_energy_eV": 6.62, "electron_affinity_eV": 3.17, "ionisation_energy_hse06_eV": 7.01, "electron_affinity_hse06_eV": 2.67, "gap_at_face_eV": 2.98, "empty_surface_states_below_conduction_bottom_eV": 0.47, "tensile_surface_stress_averaged_over_directions_N_per_m": 0.2, "outer_atoms_move_out_from_slab_middle_A": {"F": -0.1}, "moment_within_spheres_of_topmost_atoms_μB": {"Ni": 1.7}, "their_moment_within_spheres_in_the_crystal_μB": {"Ni": 1.75}}, "structure": {"cell": {"a": 5.212, "c": 6.013}, "sites": [["Ni", "1a", 0, 0, 0], ["In", "1d", "1/3", "2/3", 0.5], ["Ga", "1e", "2/3", "1/3", 0], ["F", "6l", 0.3492, 0.0475, 0.8231]], "relaxed_in": "r²SCAN+U (U = 2.4 eV on Ni)", "starting_structure": "a calculated one from the Alexandria database", "slab": {"atoms": 54, "thickness_A": 15.6, "surface_cell": {"a": 6.01, "b": 9.03, "gamma": 90.0}}}, "ground_state": {"method": "r²SCAN+U", "program": "dft", "energy_above_hull_meV_per_atom": 99, "magnetic_order": "ferromagnetic", "kind_of_order_is_decided_in_this_method": false}, "notes_on_the_results": {"notes": ["Another cut of this face gives 0.54 J/m².", "The remaining notes are on the crystal's structure and ground state.", "The lowest calculated mixture of competing phases rests on the fitted energy of Ni, with which that metal's compounds are usually off by 0.1 eV for each of its atoms, and seldom by over 0.3. Alloys and other metal-rich compounds of Ni are left out in r²SCAN+U, and one of them might lower the mixture.", "The magnetic order is undecided, since the lowest states are too close to rank with confidence.", "The gap depends on the order: in r²SCAN+U and on the same k-points, another state, with opposed spins and no net moment, has a gap that is 0.16 eV wider."]}, "run_times": {"this_property": ["The learned potential PET-OMat, first guess at the structure, which DFT may not use (9 atoms): 9 s on 4 vCPUs (AMD EPYC).", "The learned potential PET-OMat, screening and relaxations of candidate slabs, 4 runs (at most 96 atoms): from 68 s (1 face) to 5.1 min (13 faces) on 16 vCPUs (AMD EPYC), summing to 9.2 min.", "r²SCAN+U relaxation in a fixed cell, 8 runs (spin-polarised, cell with vacuum): from 47 s (36 atoms, 6 k-points, 5 steps) to 2.6 min (81 atoms, 6 k-points, 8 steps) on 16 vCPUs (AMD EPYC), summing to 11 min.", "r²SCAN+U single point, 11 runs (spin-polarised, cell with vacuum): from 26 s (36 atoms, 6 k-points) to 3.6 min (126 atoms, 4 k-points) on 16 vCPUs (AMD EPYC), summing to 12 min.", "r²SCAN+U single point, 6 runs (spin-polarised): from 23 s (9 atoms, 117 k-points) to 64 s (36 atoms, 4 k-points, cell with vacuum) on 4 vCPUs (AMD EPYC), summing to 3.7 min.", "r²SCAN+U single point with band energies, 4 runs (spin-polarised, cell with vacuum): from 1.7 min (54 atoms, 12 k-points, bands at 14 k-points) to 3.3 min (81 atoms, 9 k-points, bands at 14 k-points) on 16 vCPUs, summing to 9.2 min.", "r²SCAN+U single point with band energies, 2 runs (9 atoms, bands at 1 k-point, spin-polarised): 7 s (48 k-points) and 9 s (4×4×4 k-mesh) on 4 vCPUs (AMD EPYC).", "HSE06 single point with band energies (9 atoms, 48 k-points, bands at 3 k-points, spin-polarised): 25 s on 16 vCPUs (AMD EPYC).", "HSE06 single point, 4 runs (spin-polarised, cell with vacuum): from 93 s (36 atoms, 4 k-points) to 2.6 min (54 atoms, 4 k-points) on 16 vCPUs (AMD EPYC), summing to 7.9 min.", "Together these used 14 vCPU-hours.", "These runs were for 5 cuts of its faces together."]}}